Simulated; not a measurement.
{"formula": "CaHfTi2O7", "space_group": "P-1", "property": "point defect", "of": {"defect": "N on O's site", "site": ["O", "2i", 0.0666, 0.2226, 0.7858]}, "method": {"name": "r²SCAN supercell at one k-point, searched from several starting structures in PBEsol, relaxed in VASP, given its energies by single points in our DFT code, corrected for its size, and set against HSE06's band edges", "program": "VASP 6.6.1 for the supercells' structures, with our DFT code for their energies, our DFT code for the band edges and the permittivity, and pydefect 0.10.1 for the correction", "known_error": "Twenty-four acceptors' levels were 0.26 eV from measured ones on average, and mostly too deep; formation energies were 0.5 eV off for Schottky and Frenkel pairs, nearly all in halides, and a like calculation of neutral oxygen vacancies was 0.8 eV off. All those tests but the oxygen vacancies' had VASP's energies for the supercells, and not our DFT code's. The cells weren't relaxed again in our DFT code, which would usually change the energies only slightly."}, "notes": ["Charges from +3 to −1 were calculated, in a supercell of 132 atoms whose images lie 12.4 Å apart. There, at one mean-value k-point, away from Γ, VASP relaxed 18 defect structures with PBEsol, and then, with r²SCAN, the best at each charge that the defect held. A relaxation stops, often at its first step in the second functional, once it is predicted to gain under 4 meV more in the first or 8 meV in the second, and that gain is counted. One that runs out of steps may have up to 50 meV left. The size correction (after Kumagai and Oba) uses a static permittivity of 37 to 56 by axis. Of three sites it is on the one that is lowest at a charge of −1, by 0.34 and 0.47 eV in PBEsol. Its other charges were started only there, and on another site its levels may differ. Of the 14 sites that O has, only three were calculated.", "No charge more positive than +3 was calculated, though it may reach one, so a level may be missing, and the formation energy too high. Only the nearest neighbours are listed, so longer bonds may be left out. In such a compound of Ti, HSE06's gap may be too wide as well as too narrow, and the levels' depths err with it. The edges' error also passes into the formation energies of charged states, and of those with a shallow or localised carrier.", "The remaining notes are on the crystal's structure and ground state.", "In a wide-gap oxide of Ti, V, Nb, Ta, Mo or W, the gap in r²SCAN is typically 0 to 15% below the measured edge of absorption, by our tests."], "structure": {"cell": {"a": 7.188, "b": 7.216, "c": 11.335, "alpha": 81.03, "beta": 80.87, "gamma": 60.64}, "sites": [["Ca", "2i", 0.0002, 0.2451, 0.0095], ["Ca", "2i", 0.2527, 0.4995, 0.4998], ["Hf", "2i", 0.2544, 0.9989, 0.4756], ["Hf", "2i", 0.4993, 0.7551, 0.9739], ["Ti", "2i", 0.0838, 0.4774, 0.2531], ["Ti", "2i", 0.1272, 0.8768, 0.2454], ["Ti", "2i", 0.3589, 0.6341, 0.7475], ["Ti", "2i", 0.374, 0.1287, 0.7515], ["O", "2i", 0.0381, 0.882, 0.4178], ["O", "2i", 0.0666, 0.2226, 0.7858], ["O", "2i", 0.0775, 0.838, 0.7825], ["O", "2i", 0.1111, 0.3256, 0.4015], ["O", "2i", 0.1655, 0.3927, 0.1032], ["O", "2i", 0.2111, 0.8764, 0.0706], ["O", "2i", 0.2444, 0.4458, 0.7219], ["O", "2i", 0.2991, 0.5553, 0.2784], ["O", "2i", 0.3397, 0.9248, 0.2933], ["O", "2i", 0.3774, 0.1166, 0.5823], ["O", "2i", 0.3798, 0.705, 0.5734], ["O", "2i", 0.3808, 0.1247, 0.9207], ["O", "2i", 0.3841, 0.5344, 0.9163], ["O", "2i", 0.4438, 0.8353, 0.792]], "relaxed_in": "r²SCAN", "starting_structure": "a guess, made by putting other elements into another crystal's structure, and relaxing or resizing it with learned potentials"}, "values": {"host_band_gap_eV": 4.63, "stable_charges": [3, 1, -1], "further_charges_may_be_stable": true, "transition_levels": [{"charges": "+3/+1", "above_valence_band_eV": 1.9, "below_conduction_band_eV": 2.73}, {"charges": "+1/-1", "above_valence_band_eV": 1.96, "below_conduction_band_eV": 2.67}], "formation_energy_with_fermi_level_at_valence_band_top_eV": {"+3": null, "+2": null, "+1": null, "0": 2.93, "-1": 4.27}, "formation_energy_with_fermi_level_in_mid_gap_eV": 1.95, "growth_for_these_energies": {"favours_the_defect": "most", "chemical_potentials_from_elements_at_0_K_eV": {"N": -1.03, "O": -3.61}, "in_equilibrium_with": ["N₂ gas at 1000 K and 1 bar", "solid HfO₂ from the Materials Project", "solid TiN from the Materials Project", "solid CaTiO₃ from the Materials Project"]}}, "ground_state": {"method": "r²SCAN", "program": "our DFT code", "energy_above_hull_meV_per_atom": 0, "magnetic_order": "none"}, "notes_on_the_results": {"notes": ["Aligned by the mean electrostatic potential, HSE06's valence-band top lies 0.68 eV below r²SCAN's, and its conduction-band bottom 0.56 eV above r²SCAN's, whose gap is 3.39 eV with the supercell's settings. These values leave out spin–orbit coupling, which hardly changes the ground state's gap. Unless it is said below, a deep level stays put while those edges move, so its depth changes by that edge's shift.", "The formation energies and levels are from single points in our DFT code with r²SCAN, at the same k-point, on the structures that VASP relaxed: the perfect cell's and the defect's at charges of +3, +2, +1, 0 and −1. The elements' energies are our DFT code's too, as the chemical potentials are. The structures, the spins and the orbitals that decide which states count are VASP's. So are r²SCAN's own gap and band edges above.", "The level (+3/+1) takes more than one electron at once, but a charge between may be stable, so a negative U isn't shown. The level (+1/−1) takes more than one electron at once (negative U), and there the charge 0 lies 0.63 eV higher.", "At a charge of −1, it has 3 Ti at 1.89 Å, where O had 3 Ti at 1.90 to 1.96 Å. At a charge of +1, it has 1 O at 1.43 Å and 3 Ti at 1.98 to 2.02 Å, where O had 3 Ti at 1.90 to 1.96 Å, and lies 0.8 Å off the site, and one O atom has moved 0.8 Å towards the defect's site. At a charge of +3, it has 2 O at 1.41 Å, where O had 3 Ti at 1.90 to 1.96 Å (of which 3 Ti are now 2.12 to 2.44 Å away), and lies 1.5 Å off the site.", "N₂ and O₂ are taken as no richer than at 1000 K and 1 bar, and all else is at 0 K. With the Fermi level near enough to the valence-band top, or less than 0.36 eV below the conduction-band bottom, its energy is below zero, so it would form until it had pushed the Fermi level back.", "With two or more holes, this defect may have a lower structure than the search found, since the atoms around it can then bond or move in more ways than were tried. So the values that this is likeliest to change aren't given, and the others are for the structures that were found."]}, "run_times": {"this_property": ["Our DFT code, r²SCAN single point (44 atoms, 24 k-points): 7 s on 16 vCPUs (AMD EPYC).", "Our DFT code, HSE06 single point with band energies (44 atoms, 12 k-points, bands at 5 k-points): 4.2 min on 16 vCPUs (AMD EPYC).", "Our DFT code, r²SCAN single point with band energies (44 atoms, 48 k-points, bands at 4 k-points): 13 s on 16 vCPUs (AMD EPYC).", "Our DFT code, r²SCAN DFPT Γ-point phonons, permittivity and Born charges with their ground state (44 atoms, 24 k-points, further k-points of its own for the field's response): 12 min on 16 vCPUs (Intel Xeon).", "pydefect, finite-size charge corrections, 19 runs: 2 to 3 s each on 4 vCPUs, summing to 40 s.", "Our DFT code, r²SCAN single point, 6 runs (132 atoms, 1 k-point): from 56 s (charged cell) to 6.3 min (spin-polarised, charged cell) on 4 vCPUs (Intel Xeon), summing to 14 min.", "Its runs, timed or not, include those on the perfect crystal, and any on an element, but not those behind its hull of competing phases."]}}